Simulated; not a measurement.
{"formula": "PbCrO4", "space_group": "P2_1/c", "property": "effective masses", "method": {"name": "r²SCAN without spin–orbit coupling or phonons, as the bare bands' conductivity masses, averaged over each edge's carriers at 300 K", "program": "The DFT code and BoltzTraP2 26.3.1", "known_error": "In our tests against HSE06 with spin–orbit coupling, r²SCAN's mean masses were 8% off for the electrons of 12 semiconductors and 13% off for the holes of nine, which were mostly too light."}, "notes": ["A carrier's mass is the harmonic mean over directions.", "The distance to the next band is the least at one k-point, among the states within 0.1 eV of the edge.", "Spin–orbit coupling on its heavy atoms can change the masses markedly.", "Coordinates of k are in the reciprocal axes of the conventional cell.", "The remaining notes are on the crystal's structure and ground state.", "The gap in r²SCAN is typically 20 to 30% too narrow, by our tests."], "values": {"electron_mass_mₑ": 1.1, "electron_masses_by_direction_mₑ": {"at 4° from a": 0.51, "along b": 2.3, "at 4° from the normal to the ab plane": 2.7}, "electron_density_of_states_mass_mₑ": 1.4, "effective_density_of_conduction_states_at_300_K_per_cm3": 4e+19, "conduction_bottom_at": "zone-boundary point k = (0.5, 0, 0)", "distance_to_the_next_conduction_band_eV": 0.3, "hole_mass_mₑ": 1.2, "hole_masses_by_direction_mₑ": {"at 13° from a": 0.62, "at 13° from the normal to the ab plane": 1.7, "along b": 2.7}, "hole_density_of_states_mass_mₑ": 2.1, "effective_density_of_valence_states_at_300_K_per_cm3": 7.7e+19, "valence_top_at": "near k = (0.45, 0, −0.29)", "distance_to_the_next_valence_band_eV": 0.0}, "structure": {"cell": {"a": 6.804, "b": 7.437, "c": 8.741, "beta": 127.17}, "sites": [["Pb", "4e", 0.1803, 0.1406, 0.2825], ["Cr", "4e", 0.3206, 0.6649, 0.2013], ["O", "4e", 0.1436, 0.6556, 0.6268], ["O", "4e", 0.1937, 0.509, 0.2486], ["O", "4e", 0.3472, 0.5995, 0.0333], ["O", "4e", 0.3983, 0.2114, 0.1125]], "relaxed_in": "r²SCAN", "starting_structure": "a measured one from the Crystallography Open Database"}, "ground_state": {"method": "r²SCAN", "program": "dft", "energy_above_hull_meV_per_atom": 0, "magnetic_order": "none"}, "run_times": {"this_property": ["r²SCAN single point with band energies, 6 runs (24 atoms, 36 k-points): from 12 s (bands at 52 k-points) to 28 s (bands at 320 k-points) on 16 vCPUs (AMD EPYC), summing to 2.2 min.", "r²SCAN single point with band energies (24 atoms, 36 k-points, bands at 1 k-point): 18 s on 4 vCPUs (AMD EPYC).", "BoltzTraP2, band interpolation and Boltzmann transport (24 atoms, 7 bands, 639 irreducible k-points): 29 s on 4 vCPUs (AMD EPYC).", "Together these used 38 vCPU-minutes."]}}